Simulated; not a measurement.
{"formula": "DyRu2Zn20", "space_group": "Fd-3m", "property": "Mössbauer parameters", "of": {"nucleus": "99Ru"}, "method": {"name": "r²SCAN", "program": "our DFT code", "known_error": "In our tests its isomer shifts missed 11 measured ones by 0.06 mm/s on average, of a range of 1.9."}, "notes": ["The parameters are for atoms at rest. Velocities are for the γ ray of 89.4 keV. The coupling is eQVzz, for the excited level's tabulated quadrupole moment Q of +231 mb (Stone, IAEA, INDC(NDS)-0833, 2021).", "The isomer shift is against Ru metal, from the density at the nucleus by a straight line that is fitted to the measured shifts of 11 sites. Four of those are complex ions, which we calculated in salts of our own choice. We haven't compared this nucleus's calculated couplings with measured ones. Any hyperfine field from the 4f moments of Dy is left out.", "The remaining notes are on the crystal's structure and ground state.", "Dy is calculated as trivalent, with its 4f electrons held in the core, so their moment and levels are left out. Its PAW file is pslibrary's, regenerated with an added f projector that was set by agreement with VASP."], "structure": {"origin_choice": 2, "cell": {"a": 14.054}, "sites": [["Dy", "8a", 0.125, 0.125, 0.125], ["Ru", "16d", 0.5, 0.5, 0.5], ["Zn", "16c", 0, 0, 0], ["Zn", "48f", 0.4881, 0.125, 0.125], ["Zn", "96g", 0.0593, 0.0593, 0.325]], "relaxed_in": "r²SCAN", "starting_structure": "a calculated one from the Materials Project"}, "values": {"sites": {"Ru": {"isomer_shift_mm_per_s": -0.44, "quadrupole_coupling_mm_per_s": -0.66, "Vzz_1e21_V_per_m2": -8.49, "asymmetry": 0, "Vzz_axis": "along ⟨111⟩"}}}, "ground_state": {"method": "r²SCAN", "program": "our DFT code", "energy_above_hull_meV_per_atom": 7, "magnetic_order_without_4f_moments": "none"}, "notes_on_the_results": {"notes": ["By Löwdin's projections, Ru's d orbitals hold 8.14 electrons, and dxy + dx²−y² − (dxz + dyz)/2 − dz² is −0.05, with z along the axis of Vzz. These counts move charge from anions to cations, so they compare only between sites with like neighbours, and to about 0.03 electron. A positive imbalance makes Vzz more positive, but uneven p orbitals, which aren't counted, often outweigh it."]}, "run_times": {"this_property": ["Our DFT code, r²SCAN single point with electric field gradients, 2 runs (46 atoms): 42 s (6×6×6 k-mesh) and 42 s (5×5×5 k-mesh) on 16 vCPUs (Intel Xeon).", "Our DFT code, r²SCAN single point (46 atoms, 5×5×5 k-mesh): 75 s on 16 vCPUs (Intel Xeon).", "Together these used 42 vCPU-minutes."]}}